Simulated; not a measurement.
{"formula": "Y4SiAsS2", "space_group": "P2/m", "property": "plasma frequency and Fermi velocity", "method": {"name": "r²SCAN", "program": "The DFT code and BoltzTraP2 26.3.1", "known_error": "In our tests on 28 metals, its plasma frequencies missed the measured ones by 13% in the median and were mostly too high, most of all in the magnets Fe and FeSn, at 1.7 and 2.6 times the measured."}, "notes": ["BoltzTraP2 interpolated the bands from 2194 irreducible k-points. The sums over the Fermi surface are at 300 K, without spin–orbit coupling. The plasma frequency is Drude's, unscreened. All electrons are taken to have one mean free path λ, which isn't calculated. Correlations that make electrons heavier are left out."], "values": {"plasma_frequency_eV": 3.88, "rms_fermi_velocity_1e5_m_per_s": 7.85, "resistivity_times_mean_free_path_1e-16_ohm_m2": 25.7, "lowest_plasma_frequency_eV": 3.85, "highest_plasma_frequency_eV": 3.91, "resistivity_times_mean_free_path_along_best_axis_1e-16_ohm_m2": 25.0, "resistivity_times_mean_free_path_along_worst_axis_1e-16_ohm_m2": 26.3}, "structure": {"cell": {"a": 6.969, "b": 4.039, "c": 7.003, "beta": 109.53}, "sites": [["Y", "2m", 0.2461, 0, 0.7529], ["Y", "2n", 0.2459, 0.5, 0.2457], ["Si", "1a", 0, 0, 0], ["As", "1f", 0, 0.5, 0.5], ["S", "1e", 0.5, 0.5, 0], ["S", "1g", 0.5, 0, 0.5]], "relaxed_in": "r²SCAN", "starting_structure": "a calculated one from the Alexandria database"}, "ground_state": {"method": "r²SCAN", "program": "dft", "energy_above_hull_meV_per_atom": 18, "magnetic_order": "none"}, "notes_on_the_results": {"notes": ["The plasma frequency is 3.91 eV at 17° from c, 3.89 along b and 3.85 at 17° from the normal to the bc plane, with a root mean square of 3.88. On their own k-mesh, these sums have 0.22 states per eV and atom at the Fermi level.", "The resistivity times λ is 25.0 × 10⁻¹⁶ Ω m² along b, 25.6 at 8° from the normal to the ab plane and 26.3 at 8° from a, with a harmonic mean of 25.7."]}, "run_times": {"this_property": ["r²SCAN single point with band energies, 7 runs (8 atoms, 240 k-points): from 8 s (bands at 113 k-points) to 33 s (bands at 2,194 k-points) on 16 vCPUs (AMD EPYC), summing to 1.8 min.", "BoltzTraP2, band interpolation and Boltzmann transport, 4 runs (8 atoms, 2 bands): from 4 s (298 irreducible k-points) to 16 s (2,194 irreducible k-points) on 4 vCPUs (AMD EPYC), summing to 30 s.", "Together these used 31 vCPU-minutes."]}}